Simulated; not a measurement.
{"material": "amorphous Zn₆₉In₂₄W₇ oxide", "nominal_atomic_percent": {"In": 10.62, "O": 55.75, "W": 3.1, "Zn": 30.53}, "how_its_cells_were_made": "The learned potential PET-MAD-S 1.6 cooled 6 melts of about 97 atoms (starting temperature 2800 to 3300 K) at 61 to 210 K/ps, with its pressure corrected to DFT's, to 45% of their starting temperature, and then to 300 K in a few ps. VASP, in r²SCAN+rVV10 without spin, then relaxed each glass's atoms and volume at 0 K. Springs kept the hot anions from pairing. So fast a quench leaves more disorder than a real glass has, and the composition may really crystallise or unmix.", "cell": "Number 5 of 6. One cell's values scatter about the glass's.", "atoms_in_the_cell": {"In": 12, "O": 58, "W": 3, "Zn": 31}, "structure": {"method": "A learned potential's quench, last relaxed in r²SCAN+rVV10 by our DFT code.", "cubic_cell_side_angstrom": 10.95, "positions_angstrom": {"In": [[10.32, 1.88, 8.81], [0.23, 7.72, 9.19], [8.65, 7.52, 6.37], [0.61, 8.17, 1.62], [5.68, 8.54, 8.95], [4.66, 1.24, 0.91], [3.34, 2.82, 3.52], [1.03, 10.71, 3.7], [10.09, 4.98, 7.2], [8.67, 1.42, 5.21], [1.0, 2.34, 5.7], [4.95, 3.65, 9.1]], "O": [[2.06, 10.21, 1.8], [4.41, 5.16, 10.63], [7.03, 2.7, 5.92], [1.1, 1.44, 7.63], [5.12, 1.94, 7.77], [8.83, 9.63, 0.14], [4.43, 9.75, 7.34], [10.75, 3.97, 8.88], [9.91, 10.7, 8.57], [8.12, 1.51, 0.73], [8.45, 2.64, 3.47], [0.08, 1.44, 2.5], [6.48, 10.43, 9.43], [10.69, 0.64, 5.3], [6.83, 7.17, 10.05], [7.43, 6.69, 1.66], [2.95, 2.24, 1.5], [4.84, 7.44, 3.14], [2.87, 7.33, 1.18], [1.12, 4.3, 0.98], [3.22, 6.66, 7.28], [7.45, 8.24, 4.71], [7.03, 5.06, 4.16], [9.93, 9.01, 5.81], [2.04, 9.35, 5.01], [7.17, 8.56, 7.47], [2.54, 1.16, 4.68], [8.31, 2.27, 9.13], [3.72, 4.89, 2.4], [1.5, 7.0, 3.25], [8.08, 0.02, 3.61], [0.53, 1.13, 10.41], [3.74, 8.35, 9.68], [10.84, 6.33, 5.79], [5.1, 4.91, 7.29], [9.55, 6.8, 8.4], [1.08, 8.8, 7.62], [5.74, 10.55, 1.49], [8.02, 5.55, 6.85], [10.17, 6.88, 0.52], [3.25, 6.04, 4.74], [5.85, 2.27, 10.48], [10.09, 4.95, 3.09], [5.31, 0.03, 5.04], [3.54, 0.3, 10.19], [9.14, 4.12, 0.23], [6.93, 4.4, 9.54], [6.76, 4.01, 1.25], [5.28, 2.06, 2.97], [7.74, 0.24, 6.7], [4.24, 3.62, 5.29], [10.53, 9.34, 2.92], [9.96, 3.3, 5.93], [1.47, 6.08, 9.57], [2.04, 4.24, 6.82], [1.44, 3.69, 4.08], [2.95, 3.15, 9.55], [0.91, 9.01, 10.64]], "W": [[3.51, 5.17, 6.3], [3.32, 6.58, 2.8], [7.65, 3.09, 10.84]], "Zn": [[6.51, 9.73, 5.95], [8.32, 7.85, 0.33], [10.94, 10.41, 6.91], [6.57, 4.56, 6.0], [2.96, 8.6, 7.79], [1.71, 4.34, 8.77], [9.03, 5.61, 1.71], [7.23, 10.65, 0.3], [2.21, 1.35, 9.24], [8.12, 10.16, 8.33], [6.15, 0.19, 3.28], [10.9, 5.09, 10.7], [8.91, 4.27, 4.44], [9.0, 9.31, 4.04], [6.12, 5.78, 0.42], [2.92, 3.99, 0.51], [3.2, 6.6, 10.26], [9.14, 1.14, 2.36], [7.72, 6.0, 8.78], [10.46, 10.4, 10.48], [0.66, 5.5, 4.21], [1.44, 1.04, 1.14], [4.8, 0.28, 8.67], [5.21, 1.9, 5.75], [6.75, 6.91, 3.5], [7.11, 1.83, 7.71], [3.53, 10.41, 5.48], [0.78, 8.08, 5.7], [6.64, 3.41, 3.12], [0.27, 3.39, 2.43], [2.85, 9.57, 0.08]]}}, "density": {"method": "The volume that VASP's r²SCAN+rVV10 gave after the learned potential's quench.", "known_error": "It was 4% from the measured density (root mean square) in 45 oxide glasses and dense films.", "g_per_cm3": 6.18}, "thermal_conductivity": {"method": "Calculated by the harmonic theory of Allen and Feldman, in r²SCAN+rVV10 without spin, by our plane-wave PAW DFT code. That relaxed the cell's atoms again at its volume, to 0.003 eV/Å, and found its force constants by perturbation theory, at 500 eV and Γ. They were interpolated to 4×4×4 wavevectors, with the long-ranged forces of the Born charges. A mode's diffusivity sums its couplings to the others by the heat flux, and we gave that sum's delta function a Gaussian's standard deviation of 0.89 meV, which is four spacings of the lower half of the modes. The modes have Bose–Einstein statistics, and the structure is frozen at every temperature. Anharmonicity, the long free paths of sound waves, any electrons' heat and a film's interfaces are left out.", "known_error": "It usually reads low, and it failed its check on films. For about 55 bulk oxide glasses at room temperature, it gave a median 0.8 of the measured value, and 0.65 to 1.1 for eight in ten. About a quarter of those were measured as diffusivities, which we multiplied by our own heat capacities. For 19 oxide and nitride films the median was 0.8 too, but that range was 0.5 to 1.6, and it predicted the changes between one laboratory's films no better than assuming none. In–Zn and In–Ga–Zn oxides read 0.45 to 0.75, and no oxide of Hf or Zr could be checked. Other temperatures are nearly unchecked, and the cold values can be much lower still, as Si₃N₄'s was at 100 K.", "at_300_k_w_per_m_k": 0.75, "along_x_y_and_z_at_300_k_w_per_m_k": [0.752, 0.721, 0.777], "by_temperature_w_per_m_k": {"100 K": 0.45, "150 K": 0.575, "200 K": 0.657, "250 K": 0.713, "300 K": 0.75, "400 K": 0.795, "500 K": 0.819, "600 K": 0.833}}, "dielectric_response": {"method": "Perturbation theory in r²SCAN+rVV10 by our DFT code, on a shifted 2×2×2 mesh, with the ions' part from the harmonic modes at Γ. One soft mode can dominate that part in a cell.", "known_error": "These weren't themselves checked against measurements. In 356 oxide cells both constants were a median 2% above those of a method in VASP, whose static constant erred by about 25% against measured oxides. That one was 1.6 to 1.8 times too high for five of nine films with much La or Zr, and only 0.4 to 0.6 of the four highest measured constants, those of Nb₂O₅, SrTa₂O₆, LaLuO₃ and a bismuth borate.", "electronic_dielectric_constant": 4.36, "static_dielectric_constant": 15.1, "mean_born_charges_e": {"In": 3.19, "O": -2.12, "W": 6.08, "Zn": 2.13}}, "notes_on_the_results": {"remarks": ["1 of the 6 melts showed Bragg peaks at first, and ended amorphous only when cooled again, faster."]}, "run_times": ["r²SCAN+rVV10 relaxation, perturbation theory with a field and Allen–Feldman sums in our DFT code (104 atoms): 767 s on 16 vCPUs (AMD EPYC)."]}